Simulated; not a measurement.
{"formula": "Zr3IrPdAuZn3", "space_group": "P-6", "property": "relaxed structure and formation energy", "method": {"name": "r²SCAN", "program": "dft", "known_error": "On alloys and other crystals with few anions or none in our tests, it missed measured formation enthalpies by 0.05 eV per atom and volumes by 1.5% on average. Its competing phases and elements may have used one too. Put on one zero, their energies agreed within 0.13 meV per atom in nine of ten, but about one magnetic run in fifty ended in another state."}, "notes": ["A learned potential took the relaxation's first steps, and DFT finished it. No distortion of lower symmetry was looked for, except any that an order of spins or orbitals brings, so the crystal may be unstable against one.", "The values with spin–orbit coupling rest on a further run, with no atom moved. All the others leave it out.", "The hull is built from a list of measured and predicted phases of these elements, in the same method. Most of those were relaxed by a learned potential and then loosely by DFT, which in a few left the potential's cell as it was.", "In our tests the cohesive energies of 22 transition metals missed by 0.4 eV per atom on average, and a compound carries its elements' errors in proportion.", "The states at the Fermi level are averaged over about 0.1 eV.", "Our list of phases has no other structure of this formula, so none was compared."], "structure": {"cell": {"a": 7.277, "c": 3.434}, "sites": [["Zr", "3j", 0.0633, 0.3207, 0], ["Ir", "1b", 0, 0, 0.5], ["Pd", "1d", "1/3", "2/3", 0.5], ["Au", "1e", "2/3", "1/3", 0], ["Zn", "3k", 0.3953, 0.3379, 0.5]], "relaxed_in": "r²SCAN", "before_relaxation": {"source": "a calculated one from the Open Quantum Materials Database", "space_group": "P-6", "cell": {"a": 7.332, "c": 3.456}, "sites": [["Zr", "3j", 0.0635, 0.3211, 0], ["Ir", "1b", 0, 0, 0.5], ["Pd", "1d", "1/3", "2/3", 0.5], ["Au", "1e", "2/3", "1/3", 0], ["Zn", "3k", 0.3946, 0.3366, 0.5]]}}, "values": {"formation_energy_eV_per_atom": -0.662, "energy_above_hull_meV_per_atom": 0, "cohesive_energy_eV_per_atom": 4.68, "band_gap_eV": 0.0, "states_at_fermi_level_per_eV_per_atom": 0.48, "unenhanced_sommerfeld_coefficient_mJ_per_K2_per_mol_of_atoms": 1.14, "density_g_per_cm3": 10.18, "volume_Å3_per_atom": 17.49, "magnetic_order": "none", "formation_energy_with_spin_orbit_eV_per_atom": -0.671, "band_gap_with_spin_orbit_eV": 0.0, "states_at_fermi_level_with_spin_orbit_per_eV_per_atom": 0.5, "dimensions_of_bonding": 3, "is_polar": false, "nearest_neighbours_Å": {"Au–Zn": 2.63, "Pd–Zn": 2.65, "Ir–Zn": 2.69, "Zr–Ir": 2.74}, "neighbours": {"Zr": "2 Ir at 2.74 Å, 2 Pd at 2.86 Å, 6 Zn (2 at 2.92, 2 at 3.09 and 2 at 3.13 Å), 1 Au at 2.93 Å and 2 Zr at 3.43 Å", "Ir": "3 Zn at 2.69 Å and 6 Zr at 2.74 Å", "Pd": "3 Zn at 2.65 Å and 6 Zr at 2.86 Å", "Au": "6 Zn at 2.63 Å and 3 Zr at 2.93 Å", "Zn": "2 Au at 2.63 Å, 1 Pd at 2.65 Å, 1 Ir at 2.69 Å and 6 Zr (2 at 2.92, 2 at 3.09 and 2 at 3.13 Å)"}, "shortest_distances_of_other_pairs_Å": {"Ir–Ir": 3.43, "Pd–Pd": 3.43, "Au–Au": 3.43, "Zn–Zn": 3.43}, "lowest_mixture_of_other_formulas": [{"formula": "ZrZn2", "space_group": "Fd-3m", "share_of_atoms": 0.333, "formation_energy_eV_per_atom": -0.374, "structure_is_from": "the Materials Project"}, {"formula": "ZrPdAu", "space_group": "I4mm", "share_of_atoms": 0.333, "formation_energy_eV_per_atom": -0.796, "structure_is_from": "OQMD"}, {"formula": "ZrIrZn", "space_group": "Cmcm", "share_of_atoms": 0.333, "formation_energy_eV_per_atom": -0.81, "structure_is_from": "Alexandria"}], "energy_above_that_mixture_meV_per_atom": -2}, "notes_on_the_results": {"notes": ["The formation energy is relative to ω-Zr (lower in r²SCAN than its usual form), fcc Ir, fcc Pd (ferromagnetic in r²SCAN, unlike the real metal; the moments lower that metal by about 10 meV per Pd atom), fcc Au and hcp Zn.", "No lower state came from starting with parallel or opposed spins."]}, "run_times": {"relaxation_and_ground_state": ["The learned potential PET-MAD, first guess at the structure, which DFT may not use (9 atoms): 17 s on 4 vCPUs (AMD EPYC).", "r²SCAN single point, 7 runs (9 atoms): from 12 s (250 k-points, light settings) to 29 s (686 k-points) on 4 vCPUs (AMD EPYC), summing to 2.4 min.", "r²SCAN single point, 5 runs (spin-polarised, light settings): from 18 s (18 atoms, 5×5×5 k-mesh) to 48 s (18 atoms, 180 k-points) on 16 vCPUs (AMD EPYC), summing to 3.0 min.", "r²SCAN relaxation, 2 runs (9 atoms): 10 s (275 k-points, 5 steps) and 17 s (686 k-points, 4 steps) on 16 vCPUs (AMD EPYC).", "r²SCAN single point with band energies (9 atoms, 432 k-points, bands at 176 k-points): 13 s on 16 vCPUs (AMD EPYC).", "r²SCAN single point with density of states (9 atoms, 144 k-points, 1,152-point k-mesh for the density of states): 26 s on 4 vCPUs (AMD EPYC).", "r²SCAN+SOC single point with density of states (9 atoms, 144 k-points, 1,152-point k-mesh for the density of states): 36 s on 16 vCPUs (AMD EPYC).", "Together these used 80 vCPU-minutes."]}}